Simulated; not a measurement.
{"case": "Pd in place of Co at the interface of CoSi₂(001) on Si₀.₅Ge₀.₅(001)", "method": "The results below are calculated by density functional theory, and not measured. Each follows the name of its functional. The learned potential PET-MAD relaxed 160 starting structures. From its lowest, r²SCAN in our DFT code (PAW, 500 eV, Gaussian smearing of 0.1 eV) relaxed 11 to 0.02 eV/Å on a shifted 3×3 k-mesh, and gave the listed sites' values on 5×5. The slab has a dipole correction. Its two ends are held, at the distance that PET-MAD's relaxation or else the clean cell gave, unless r²SCAN's stress across it was over 0.3 GPa and so reset that. HSE06, also in our DFT code, ran on the whole cell at r²SCAN's structures. Its value is its difference from r²SCAN on 3×3, added to r²SCAN's. Taking that on 2×2 instead moves the energies and shifts that are given by up to 0.11 eV. For 2 of HSE06's sites our DFT code warned that a state with a gap or unpaired electrons might lie lower, which wasn't pursued. Band edges are the bulk crystal's in the same functional, placed in the cell by the potential at its atoms. For the lower density, only each region's lowest site, and any undistorted rival of a distorted one, were relaxed again by r²SCAN in a wider cell, with spin where they had it and values on 3×3. The meshes leave a change of under about 0.03 eV between the densities unresolved. A site has spin only where a moment is given. Nothing has spin–orbit coupling.", "check_against_measurements": "This method failed its check against measurements: r²SCAN missed 14 segregation and partition energies at silicides and germanides by 0.46 eV (root mean square), against 0.28 eV for guessing zero, though nearly all of those rest on one study each and about half weren't at equilibrium. Its shifts at the lowest site missed 22 measured changes in the effective barrier, mostly at unknown densities of dopant, by 0.26 eV, against 0.29 eV for guessing no change, and had the right sign for only 11 of the 15 that were 0.1 eV or more. No measurement tested the segregation energy from the semiconductor's interior, which site is lowest, the barriers themselves, or any value in HSE06 or at the lower density.", "numerical_checks": "In 24 cases at contacts, r²SCAN single points in VASP came within 0.08 eV of our DFT code's for one segregation energy each and any shift, and a finer k-mesh moved those by up to 0.04 eV. A longer search found no lower site for that energy but for a form of Se in Si that only a dense sheet can take. A slab thinner by a fifth moved four dopants' energies at one contact by up to 0.07 eV from the semiconductor's interior and 0.13 eV from the metal's.", "limits": "This is one ordered interface at 0 K, with one dopant atom in each cell. It has no steps, dislocations, vacancies, clusters or second phases, which can dominate a real sample, and nothing tests whether so much of the dopant would dissolve.", "interface": "Calculated figures here are r²SCAN's, unless another method is named. CoSi₂ (fluorite type, space group Fm-3m, with a = 5.32 Å before straining) is laid with its (001) face on Si₀.₅Ge₀.₅(001), and its [1 0 0] direction along the semiconductor's [1 0 0]. The semiconductor has r²SCAN's own lattice, and the contact is strained to fit it, by +4.4% both along that direction and across it. That leaves it under a mean tension of 6.9 GPa, which a relaxed film lacks. That stress lowers a dopant's energy inside the contact by about 0.21 eV for each 5 Å³ that it adds, and does the opposite for one that shrinks the crystal. The SiGe is an ordered stand-in for the random alloy, in which every atom has two Si and two Ge neighbours. The Si₀.₅Ge₀.₅ ends in a plane of 2 Si and 2 Ge. The next plane has 2 Si, and the one over it 8 Si. At the interface, 2 Si lie off the contact's own sites, and are counted with it. The bonds from the semiconductor to the contact, up to 1.2 times the sum of the covalent radii, are 4 Si–Si of 2.29 to 2.39 Å and 4 Ge–Si of 2.34 to 2.42 Å. The slab has 29 Å of the semiconductor under 14 Å of the contact. The contact's far face is held on the strained crystal's sites, and is bare. Hydrogen closes every bond of the semiconductor's far face. The learned potential PET-MAD searched over where each crystal ends and how the two lie, with single atoms of Co and Si added or removed, and r²SCAN relaxed 10 of its lowest structures. The lowest of those was taken. Short anneals with that potential then found no lower arrangement of the same atoms. The search may have missed a lower structure, and kept only abrupt ones, so any mixing or further reaction of the two crystals is left out. The structure wasn't compared with a measured one.", "definitions": "The segregation energy is that of the cell with Pd on the lowest site found at the interface, less that with it on the lowest found in one side's interior, both in place of Co. It is negative where the dopant prefers the interface, which reaches from about 3.9 Å under the boundary to 3.8 Å over it. The boundary is the height at which Si₀.₅Ge₀.₅, below, meets CoSi₂. The energies in sites count from that lowest site at the interface. Every cell is neutral and has one dopant, so in an interior too the dopants form a sheet. Its carriers can pass to the other side, 1 to 2 nm away, so that reference isn't a bulk crystal's at a set Fermi level. The shift is the doped cell's barrier for electrons less the clean cell's, from the electrostatic potential at the deep atoms of each side, so that it includes any band bending in the first 1 to 2 nm. The barrier for holes changes by as much the other way. A barrier lies between the Fermi level and a band edge of bulk Si₀.₅Ge₀.₅, and is negative where the Fermi level is in that band. Pd was also tried in place of Ge or Si or as an interstitial, with DFT only where the potential put that near the lowest. Sites that replace different atoms are compared at the chemical potentials that the crystals Si, Ge and CoSi₂ set.", "warnings": ["In r²SCAN the fit leaves CoSi₂ under a mean tension of 6.9 GPa, which can move a misfitting dopant's energy there by tenths of an eV from a relaxed film's."], "dopant_density_in_1e14_per_cm2": 1.62, "segregation_energy_eV": {"from the interior of CoSi₂": {"r2SCAN": 0.22, "HSE06": 0.23}}, "electron_barrier_shift_eV": {"r2SCAN": -0.13, "HSE06": -0.16}, "lowest_site_at_the_interface": {"relaxed_in": "r2SCAN", "place": "the third atomic layer of CoSi₂", "sort": "in place of Co", "height_over_the_boundary_A": 3.1, "neighbours": "8 Si at 2.36 to 2.60 Å", "replaces_atom": 87}, "barriers_eV": {"r2SCAN": {"clean": {"for electrons": 0.4, "for holes": 0.2}, "doped": {"for electrons": 0.27, "for holes": 0.33}}, "HSE06": {"clean": {"for electrons": 0.59, "for holes": 0.34}, "doped": {"for electrons": 0.43, "for holes": 0.5}}}, "at_a_lower_density_in_r2SCAN": {"dopant_density_in_1e14_per_cm2": 0.81, "segregation_energy_eV": {"from the interior of CoSi₂": 0.25}, "electron_barrier_shift_eV": -0.06, "neighbours_at_the_interface": "8 Si at 2.38 to 2.60 Å"}, "over_all_sorts_of_site_in_r2SCAN": {"lowest_sort": {"at the interface": "in place of Co", "inside Si₀.₅Ge₀.₅": "in place of Ge", "inside CoSi₂": "in place of Co"}, "segregation_energy_eV": {"from the interior of Si₀.₅Ge₀.₅": -1.75, "from the interior of CoSi₂": 0.22}, "electron_barrier_shift_eV": -0.13}, "sites": [{"relaxed_in": "r2SCAN", "place": "the interior of Si₀.₅Ge₀.₅", "sort": "in place of Si", "height_over_the_boundary_A": -15.7, "neighbours": "2 Si at 2.35 Å and 2 Ge at 2.43 Å", "replaces_atom": 44, "counts_as_the_interface": false, "energy_eV": {"r2SCAN": 1.82}}, {"relaxed_in": "r2SCAN", "place": "the interior of Si₀.₅Ge₀.₅", "sort": "in place of Ge", "height_over_the_boundary_A": -15.7, "neighbours": "2 Si at 2.36 Å and 2 Ge at 2.44 Å", "replaces_atom": 46, "counts_as_the_interface": false, "energy_eV": {"r2SCAN": 1.75}}, {"relaxed_in": "r2SCAN", "place": "the interface", "sort": "as an interstitial", "height_over_the_boundary_A": 0.7, "neighbours": "5 Si at 2.32 to 2.48 Å and 1 Ge at 2.43 Å", "largest_move_of_another_atom_A": 0.6, "counts_as_the_interface": true, "energy_eV": {"r2SCAN": 0.16}, "electron_barrier_shift_eV": {"r2SCAN": 0.06}}, {"relaxed_in": "r2SCAN", "place": "the third atomic layer of CoSi₂", "sort": "in place of Co", "height_over_the_boundary_A": 3.1, "neighbours": "8 Si at 2.36 to 2.60 Å", "replaces_atom": 87, "counts_as_the_interface": true, "energy_eV": {"r2SCAN": 0.0, "HSE06": 0.0}, "electron_barrier_shift_eV": {"r2SCAN": -0.13, "HSE06": -0.16}}, {"relaxed_in": "r2SCAN", "place": "the interior of CoSi₂", "sort": "in place of Co", "height_over_the_boundary_A": 8.3, "neighbours": "8 Si at 2.48 Å", "replaces_atom": 131, "counts_as_the_interface": false, "energy_eV": {"r2SCAN": -0.22, "HSE06": -0.23}}], "change_in_an_electrons_potential_energy": {"about": "In r²SCAN, with the dopant on that lowest site: the median over the other atoms in slices of 4 Å, against the deep atoms of Si₀.₅Ge₀.₅.", "height_over_the_boundary_A": [-29, -25, -22, -19, -14, -10, -6, -2, 2, 6, 10, 13], "eV": [0.0, 0.0, 0.0, 0.0, 0.0, 0.0, 0.0, -0.01, -0.02, 0.05, 0.14, 0.13]}, "structures": {"about": "Cartesian positions in Å, both relaxed in r²SCAN. The doped one has the lowest site at the interface, and began from PET-MAD's relaxed structure. Atoms count from 1.", "cell": [[5.5488, 5.5488, 0.0], [-5.5488, 5.5488, 0.0], [0.0, 0.0, 58.5218]], "boundary_z": 37.38, "held_atoms": [1, 2, 3, 5, 17, 18, 19, 21, 33, 34, 35, 36, 37, 38, 39, 40, 140, 141, 142, 148, 149, 150, 156, 157, 158, 164, 165, 166], "clean": ["Si -1.168 4.295 7.867", "Ge 1.553 7.168 7.828", "Si -0.082 8.240 9.183", "Si -1.411 6.861 10.554", "Ge -2.792 5.506 9.125", "Ge 1.311 9.671 10.528", "Si 5.502 5.513 11.938", "Si -1.378 9.678 13.321", "Ge -2.764 8.304 11.919", "Ge 1.336 1.368 13.312", "Si -0.050 2.745 14.710", "Si 4.167 6.909 16.096", "Ge 2.784 5.526 14.701", "Ge 1.335 4.140 16.093", "Si -0.050 5.525 17.485", "Ge 2.783 8.302 17.483", "Si -1.167 9.845 7.867", "Ge 1.554 1.619 7.828", "Si -0.081 2.692 9.183", "Si 4.139 6.861 10.554", "Ge 2.757 5.506 9.125", "Ge 1.312 4.122 10.528", "Si -0.046 5.514 11.938", "Si -1.378 4.130 13.321", "Ge 2.785 8.304 11.919", "Ge 1.336 6.917 13.312", "Si -0.050 8.294 14.710", "Si -1.382 6.909 16.096", "Ge -2.765 5.526 14.701", "Ge 1.335 9.689 16.093", "Si 5.499 5.525 17.485", "Ge -2.765 8.302 17.483", "H -0.083 5.286 7.658", "H -1.570 3.881 6.498", "H 1.099 6.715 6.441", "H 2.569 8.284 7.572", "H -1.569 9.432 6.498", "H -0.082 10.836 7.658", "H 2.572 2.734 7.573", "H 1.099 1.168 6.441", "Si -1.381 4.140 18.874", "Ge 1.334 6.916 18.873", "Si -0.050 8.304 20.263", "Si -1.382 6.918 21.651", "Ge -2.766 5.530 20.262", "Ge 1.334 9.693 21.653", "Si 5.498 5.534 23.042", "Si -1.382 9.697 24.431", "Ge -2.765 8.307 23.041", "Ge 1.333 1.373 24.431", "Si -0.049 2.764 25.820", "Si 4.166 6.925 27.204", "Ge 2.780 5.534 25.820", "Ge 1.334 4.151 27.216", "Si -0.056 5.545 28.598", "Ge -2.761 2.760 28.600", "Si -1.381 9.689 18.874", "Ge 1.334 1.367 18.873", "Si -0.050 2.755 20.263", "Si 4.167 6.918 21.652", "Ge 2.783 5.530 20.262", "Ge 1.334 4.145 21.653", "Si -0.051 5.534 23.042", "Si -1.382 4.148 24.431", "Ge 2.784 8.307 23.041", "Ge 1.333 6.922 24.431", "Si -0.049 8.313 25.820", "Si -1.383 6.925 27.204", "Ge -2.768 5.534 25.820", "Ge 1.334 9.699 27.216", "Si 5.493 5.545 28.598", "Ge -2.761 8.309 28.600", "Si -1.382 4.156 29.988", "Ge 1.332 6.929 29.989", "Si -0.039 8.332 31.377", "Si -1.385 6.933 32.724", "Ge -2.782 5.529 31.378", "Ge 1.334 9.704 32.811", "Si 5.463 5.586 34.149", "Si 4.172 4.173 35.545", "Ge -2.724 8.289 34.161", "Ge 1.326 1.393 35.547", "Si 0.040 2.882 36.912", "Ge 2.626 5.392 36.900", "Si -3.279 5.077 39.275", "Si 5.376 5.679 39.401", "Co 1.346 6.929 40.480", "Si 2.763 8.290 41.833", "Si -0.056 8.303 41.805", "Co 1.348 4.157 43.040", "Si 2.729 5.538 44.360", "Si -0.033 5.538 44.366", "Si 0.428 8.790 39.238", "Si -2.690 8.188 39.405", "Co -1.428 4.158 40.479", "Si -0.069 5.572 41.832", "Si -2.796 5.562 41.812", "Co 4.122 6.932 43.100", "Si -0.033 2.777 44.358", "Si 2.729 8.325 44.367", "Si -1.434 6.941 37.823", "Si -1.382 9.705 29.988", "Ge 1.332 1.381 29.989", "Si -0.039 2.783 31.377", "Si -1.385 1.384 32.724", "Ge 2.767 5.529 31.377", "Ge 1.334 4.155 32.811", "Si -0.085 5.586 34.149", "Si -1.376 4.173 35.545", "Ge -2.724 2.740 34.161", "Ge 1.327 6.942 35.547", "Si 0.040 8.430 36.912", "Ge -2.923 5.392 36.900", "Si 2.270 5.076 39.275", "Si -0.173 5.679 39.401", "Co 1.346 1.380 40.480", "Si -2.786 8.290 41.833", "Si -0.056 2.754 41.805", "Co 1.348 9.706 43.040", "Si -2.820 5.538 44.360", "Si 5.515 5.538 44.366", "Si 0.428 3.241 39.238", "Si 2.859 8.188 39.405", "Co 4.121 4.158 40.479", "Si 5.480 5.572 41.832", "Si 2.753 5.562 41.812", "Co -1.427 6.932 43.100", "Si -0.033 8.325 44.358", "Si 2.729 2.776 44.367", "Si 4.115 6.941 37.823", "Co -1.427 4.157 45.639", "Co 1.348 1.383 45.639", "Co 1.348 6.932 45.639", "Co 4.122 4.157 45.639", "Si -0.037 5.542 46.917", "Si -2.815 5.543 46.927", "Co 4.122 6.932 48.193", "Si -0.040 2.770 49.479", "Si 2.735 8.318 49.486", "Co 4.122 4.157 50.751", "Si 5.509 5.544 52.022", "Si 2.734 5.544 52.022", "Si 2.732 2.773 46.917", "Si -0.038 2.771 46.927", "Co 1.347 9.706 48.196", "Si -2.814 5.545 49.479", "Si 5.508 5.545 49.486", "Co 1.347 6.932 50.751", "Si 2.735 8.318 52.022", "Si -0.041 8.318 52.022", "Si 2.732 8.321 46.917", "Si -0.038 8.320 46.927", "Co 1.347 4.157 48.196", "Si 2.735 5.545 49.479", "Si -0.041 5.545 49.486", "Co 1.347 1.383 50.751", "Si 2.735 2.769 52.022", "Si -0.041 2.770 52.022", "Si 5.511 5.542 46.917", "Si 2.733 5.543 46.927", "Co -1.427 6.932 48.193", "Si -0.040 8.319 49.479", "Si 2.735 2.769 49.486", "Co -1.427 4.157 50.751", "Si -0.040 5.544 52.022", "Si -2.815 5.544 52.022"], "doped": ["Si -1.168 4.295 7.818", "Ge 1.553 7.168 7.778", "Si -0.082 8.240 9.133", "Si -1.411 6.860 10.503", "Ge -2.792 5.506 9.075", "Ge 1.311 9.670 10.477", "Si 5.503 5.513 11.886", "Si -1.378 9.678 13.269", "Ge -2.764 8.304 11.867", "Ge 1.337 1.368 13.259", "Si -0.050 2.745 14.656", "Si 4.167 6.909 16.043", "Ge 2.784 5.525 14.648", "Ge 1.335 4.139 16.039", "Si -0.049 5.525 17.431", "Ge 2.784 8.301 17.428", "Si -1.167 9.845 7.818", "Ge 1.554 1.619 7.778", "Si -0.081 2.692 9.133", "Si 4.139 6.861 10.503", "Ge 2.757 5.507 9.075", "Ge 1.312 4.122 10.477", "Si -0.046 5.513 11.886", "Si -1.378 4.129 13.269", "Ge 2.785 8.304 11.867", "Ge 1.337 6.917 13.259", "Si -0.050 8.294 14.656", "Si -1.381 6.909 16.043", "Ge -2.765 5.525 14.648", "Ge 1.335 9.688 16.039", "Si 5.499 5.525 17.431", "Ge -2.765 8.301 17.428", "H -0.083 5.286 7.608", "H -1.570 3.881 6.449", "H 1.099 6.715 6.391", "H 2.569 8.284 7.523", "H -1.569 9.432 6.449", "H -0.082 10.836 7.609", "H 2.572 2.734 7.523", "H 1.099 1.168 6.392", "Si -1.381 4.139 18.819", "Ge 1.335 6.916 18.818", "Si -0.049 8.303 20.208", "Si -1.381 6.918 21.595", "Ge -2.765 5.529 20.206", "Ge 1.335 9.693 21.596", "Si 5.499 5.534 22.985", "Si -1.381 9.696 24.372", "Ge -2.764 8.306 22.984", "Ge 1.335 1.373 24.374", "Si -0.047 2.764 25.763", "Si 4.167 6.924 27.145", "Ge 2.782 5.534 25.761", "Ge 1.337 4.150 27.157", "Si -0.052 5.545 28.538", "Ge -2.761 2.759 28.540", "Si -1.381 9.688 18.819", "Ge 1.335 1.367 18.817", "Si -0.049 2.755 20.207", "Si 4.168 6.918 21.595", "Ge 2.783 5.529 20.206", "Ge 1.335 4.144 21.596", "Si -0.050 5.533 22.985", "Si -1.381 4.147 24.374", "Ge 2.785 8.307 22.985", "Ge 1.335 6.922 24.373", "Si -0.047 8.313 25.761", "Si -1.380 6.926 27.145", "Ge -2.767 5.535 25.763", "Ge 1.335 9.699 27.157", "Si 5.494 5.544 28.540", "Ge -2.758 8.309 28.541", "Si -1.380 4.155 29.924", "Ge 1.334 6.928 29.931", "Si -0.038 8.329 31.321", "Si -1.390 6.930 32.665", "Ge -2.780 5.525 31.313", "Ge 1.343 9.699 32.750", "Si 5.476 5.584 34.085", "Si 4.172 4.169 35.460", "Ge -2.737 8.284 34.097", "Ge 1.326 1.388 35.501", "Si 0.028 2.862 36.869", "Ge 2.631 5.384 36.819", "Si -3.263 5.156 39.250", "Si 5.339 5.733 39.373", "Pd 1.346 6.928 40.465", "Si 2.853 8.360 41.850", "Si -0.142 8.380 41.861", "Co 1.349 4.167 43.032", "Si 2.732 5.545 44.380", "Si -0.034 5.548 44.370", "Si 0.424 8.943 39.107", "Si -2.647 8.129 39.379", "Co -1.427 4.157 40.456", "Si -0.157 5.498 41.850", "Si -2.812 5.558 41.820", "Co 4.144 6.924 43.091", "Si -0.023 2.776 44.366", "Si 2.732 8.311 44.370", "Si -1.377 6.923 37.776", "Si -1.380 9.704 29.931", "Ge 1.335 1.380 29.928", "Si -0.038 2.783 31.313", "Si -1.376 1.385 32.664", "Ge 2.770 5.529 31.321", "Ge 1.329 4.156 32.749", "Si -0.092 5.583 34.091", "Si -1.373 4.171 35.501", "Ge -2.713 2.739 34.104", "Ge 1.329 6.939 35.478", "Si 0.045 8.441 36.830", "Ge -2.903 5.410 36.856", "Si 2.281 4.925 39.148", "Si -0.184 5.552 39.304", "Co 1.348 1.379 40.456", "Si -2.806 8.289 41.823", "Si -0.040 2.753 41.810", "Co 1.349 9.693 43.034", "Si -2.830 5.536 44.369", "Si 5.525 5.534 44.371", "Si 0.423 3.160 39.213", "Si 2.873 8.311 39.309", "Co 4.124 4.157 40.450", "Si 5.504 5.569 41.821", "Si 2.842 5.479 41.863", "Co -1.447 6.935 43.093", "Si -0.035 8.315 44.379", "Si 2.721 2.778 44.372", "Si 4.067 6.959 37.777", "Co -1.426 4.156 45.633", "Co 1.348 1.382 45.643", "Co 1.348 6.930 45.645", "Co 4.123 4.156 45.644", "Si -0.045 5.541 46.918", "Si -2.813 5.540 46.925", "Co 4.124 6.932 48.193", "Si -0.040 2.770 49.478", "Si 2.736 8.317 49.487", "Co 4.122 4.157 50.751", "Si 5.509 5.544 52.022", "Si 2.734 5.544 52.022", "Si 2.731 2.771 46.921", "Si -0.039 2.772 46.924", "Co 1.349 9.704 48.196", "Si -2.814 5.544 49.478", "Si 5.509 5.544 49.487", "Co 1.347 6.932 50.751", "Si 2.735 8.318 52.022", "Si -0.041 8.318 52.022", "Si 2.740 8.321 46.918", "Si -0.041 8.319 46.926", "Co 1.346 4.159 48.196", "Si 2.735 5.545 49.479", "Si -0.041 5.546 49.487", "Co 1.347 1.383 50.751", "Si 2.735 2.769 52.022", "Si -0.041 2.770 52.022", "Si 5.513 5.542 46.920", "Si 2.738 5.542 46.926", "Co -1.429 6.931 48.193", "Si -0.041 8.318 49.478", "Si 2.735 2.770 49.487", "Co -1.427 4.157 50.751", "Si -0.040 5.544 52.022", "Si -2.815 5.544 52.022"]}, "notes_on_the_results": {"warnings": ["In r²SCAN Pd lies lower inside CoSi₂ than on any site that was found at the interface."]}, "run_times": ["r²SCAN relaxation in our DFT code, 15 runs (166 to 167 atoms): 219 to 571 s each on 16 vCPUs (AMD EPYC).", "search of the dopant's sites with the learned potential PET-MAD (166 atoms): 536 s on 16 vCPUs (AMD EPYC).", "r²SCAN single point in our DFT code, 17 runs (2 to 167 atoms): 5 to 1,179 s each on 16 vCPUs (AMD EPYC).", "r²SCAN relaxation in our DFT code, 5 runs (166 to 332 atoms): 211 to 853 s each on 32 vCPUs (AMD EPYC).", "r²SCAN single point in our DFT code, 4 runs (166 to 332 atoms): 198 to 532 s each on 32 vCPUs (AMD EPYC).", "HSE06 single point in our DFT code, 6 runs (166 atoms): 216 to 434 s each on 32 vCPUs (AMD EPYC).", "r²SCAN band edges of a bulk crystal in our DFT code, 2 runs (4 atoms): 8 to 9 s each on 16 vCPUs (AMD EPYC).", "HSE06 band edges of a bulk crystal in our DFT code (4 atoms): 20 s on 16 vCPUs (AMD EPYC)."]}